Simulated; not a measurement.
{"formula": "MgZnSnO4", "space_group": "Imma", "property": "relaxed structure and formation energy", "method": {"name": "r²SCAN", "program": "dft", "known_error": "On oxides and halides in our tests, it missed measured formation enthalpies by 0.07 eV per atom and volumes by 1% on average. Its competing phases and elements may have used any of our builds. Put on one zero, their energies agreed within 0.13 meV per atom in nine of ten, but about one magnetic run in fifty ended in another state."}, "notes": ["A learned potential took the relaxation's first steps, and DFT finished it. No distortion of lower symmetry was looked for, except any that an order of spins or orbitals brings, so the crystal may be unstable against one.", "The values with spin–orbit coupling rest on a further run, with no atom moved. All the others leave it out.", "The hull is built from a list of measured and predicted phases of these elements, in the same method. Most of those were relaxed by a learned potential and then loosely by DFT, which in a few left the potential's cell as it was.", "A label such as O1 counts that element's sites, in the structure's order.", "The formation energy is relative to hcp Mg, hcp Zn, grey Sn and O₂ molecules.", "Our list of phases has no other structure of this formula, so none was compared.", "The gap in r²SCAN is typically 20 to 30% too narrow, by our tests."], "structure": {"cell": {"a": 6.007, "b": 6.22, "c": 8.587}, "sites": [["Mg", "4c", 0.25, 0.25, 0.25], ["Zn", "4e", 0, 0.25, 0.6409], ["Sn", "4a", 0, 0, 0], ["O", "8h", 0, 0.0193, 0.2363], ["O", "8i", 0.2337, 0.25, 0.0043]], "relaxed_in": "r²SCAN", "before_relaxation": {"source": "a calculated one from the Alexandria database", "space_group": "Imma", "cell": {"a": 6.091, "b": 6.311, "c": 8.713}, "sites": [["Mg", "4c", 0.25, 0.25, 0.25], ["Zn", "4e", 0, 0.25, 0.6417], ["Sn", "4a", 0, 0, 0], ["O", "8h", 0, 0.02, 0.2362], ["O", "8i", 0.2342, 0.25, 0.005]]}}, "values": {"formation_energy_eV_per_atom": -2.132, "energy_above_hull_meV_per_atom": 0, "cohesive_energy_eV_per_atom": 4.68, "band_gap_eV": 2.81, "gap_is_direct": true, "least_direct_gap_eV": 2.81, "density_g_per_cm3": 5.64, "volume_Å3_per_atom": 11.46, "magnetic_order": "none", "formation_energy_with_spin_orbit_eV_per_atom": -2.128, "band_gap_with_spin_orbit_eV": 2.81, "least_direct_gap_with_spin_orbit_eV": 2.81, "dimensions_of_bonding": 3, "is_polar": false, "nearest_neighbours_Å": {"Zn–O": 1.98, "Sn–O": 2.03, "Mg–O": 2.08}, "neighbours": {"Mg": "6 O (4 at 2.08 and 2 at 2.11 Å) [MgO₆ octahedron, angles 85 to 95°]", "Zn": "4 O (2 at 1.98 and 2 at 2.03 Å) [ZnO₄ tetrahedron, angles 104 to 116°]", "Sn": "6 O (2 at 2.03 and 4 at 2.10 Å) [SnO₆ octahedron, angles 84 to 96°]", "O1": "1 Zn at 1.98 Å, 1 Sn at 2.03 Å and 2 Mg at 2.08 Å", "O2": "1 Zn at 2.03 Å, 2 Sn at 2.10 Å and 1 Mg at 2.11 Å"}, "shortest_distances_of_other_pairs_Å": {"Mg–Mg": 3.0, "Mg–Sn": 3.05, "Sn–Sn": 3.11, "Zn–Sn": 3.45, "Zn–Zn": 3.54, "Mg–Zn": 3.58}, "lowest_mixture_of_other_formulas": [{"formula": "Mg2SnO4", "space_group": "P4_122", "share_of_atoms": 0.5, "formation_energy_eV_per_atom": -2.511, "structure_is_from": "Alexandria"}, {"formula": "ZnO", "space_group": "P6_3mc", "share_of_atoms": 0.286, "formation_energy_eV_per_atom": -1.636, "structure_is_from": "the Materials Project"}, {"formula": "SnO2", "space_group": "P4_2/mnm", "share_of_atoms": 0.214, "formation_energy_eV_per_atom": -1.869, "structure_is_from": "the Materials Project"}], "energy_above_that_mixture_meV_per_atom": -8}, "notes_on_the_results": {"notes": ["Through its 6 O, Mg shares edges with 2 Mg and 4 Sn, and corners with 6 Zn. Through its 4 O, Zn shares corners with 6 Mg and 6 Sn. Through its 6 O, Sn shares edges with 4 Mg and 2 Sn, and corners with 6 Zn.", "The relaxed crystal is itself among the listed phases, one from Alexandria.", "No moments survive from a start with parallel spins.", "The band gap is direct, at Γ. The valence bands are as high at a point near k = (0, 0.28, 0), to within 0.01 eV. Here k is in the reciprocal axes of the conventional cell."]}, "run_times": {"relaxation_and_ground_state": ["The learned potential PET-MAD, first guess at the structure, which DFT may not use (14 atoms): 10 s on 4 vCPUs (AMD EPYC).", "r²SCAN single point, 2 runs (14 atoms): 7 s (4×4×4 k-mesh, spin-polarised) and 7 s (48 k-points) on 4 vCPUs.", "r²SCAN single point (14 atoms, 6×6×6 k-mesh): 3 s on one H100 GPU.", "r²SCAN relaxation (14 atoms, 4×4×4 k-mesh, 5 steps): 10 s on 4 vCPUs (Intel Xeon Gold 6455B).", "r²SCAN single point with band energies, 2 runs (14 atoms, 4×4×4 k-mesh): 7 s (bands at 18 k-points) and 8 s (bands at 93 k-points) on 4 vCPUs.", "r²SCAN+SOC single point with band energies (14 atoms, 48 k-points, bands at 11 k-points): 34 s on 4 vCPUs (Intel Xeon Platinum 8175M).", "Together these used 5.5 vCPU-minutes and 3 s of an H100."]}}